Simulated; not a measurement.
{"title": "F• breaking the Si–Si dimer bond of (*Si)₂(*SiI)SiI, on Si(100)-(2×1), with one I on each dimer atom", "sort": "a radical's attack on a dimer bond", "process": "chemical etching, by neutral molecules or atoms in a vacuum, with no ions, light or solvent", "equation": "(*Si)₂(*SiI)SiI + F(g) → (*Si)₂SiIF + *SiI•", "notation": "A star marks an atom that is bound to the rest of the solid, a dot a dangling bond, and (g) one molecule or atom in the gas.", "surface": "Si(100)-(2×1), with one I on each dimer atom. It was made from the H-ended face, with I in place of each H.", "molecules": ["F, fluorine atom"], "series": [{"series": "A radical breaks one of a surface atom's bonds (the surface: Si(100)-(2×1), with one I on each dimer atom; the site: 1; the bond: to *SiI (a dimer bond); the atom's end groups: I; the atom's bonds to the solid: 3; the atom that the radical attacks: the reacting one)", "what_changes": "the etchant", "here": "F"}, {"series": "A radical breaks one of a surface atom's bonds (the etchant: F; the atom's end groups: I; the atom's bonds to the solid: 3; the atom that the radical attacks: the reacting one; the kind of bond: one to the solid)", "what_changes": "the surface and its site", "here": "Si(100)-(2×1), with one I on each dimer atom; site 1; (*Si)₂(*SiI)SiI; bond to *SiI (a dimer bond)"}], "method": {"slab": "The slab was cut from the bulk crystal, with 7 atomic layers and an H-capped back. The lowest 2 layers and their H are held. For this record DFT relaxed all but the 32 held atoms of the slab's 80 (Si₅₆H₁₆I₈), in a periodic cell of 10.87 by 10.87 Å at 90° (1.18 nm²) that is 25 Å high.", "dft": "Plane-wave PAW DFT, with a cutoff of 570 eV (around which the plane waves fade out), a 2×2 mesh of k-points shifted from Γ by 0.5 and 0.5 of a step, Gaussian smearing of 0.01 eV and a dipole correction. Each gas is one molecule in a box, at the same cutoff. Structures were converged on r²SCAN+rVV10's own forces, to 0.03 eV/Å unless a doubt says otherwise, by our optimiser, in which a learned potential only chooses the next point. Each energy is then a single point with a search for lower electronic states, magnetic ones included. The values in HSE06-D3(BJ), rev-vdW-DF2 and RPBE are such single points on r²SCAN+rVV10's structures, and not those methods' own minima or saddles. RPBE has no dispersion term, so can put a state that dispersion binds, as it does a large adsorbed molecule, far too high.", "search": "Paths were searched with the potential PET-MAD (PET-MAD-S 1.6, learned from r²SCAN without spin), with D3(BJ) added. From 1 choice of reacting atoms it relaxed 80 poses with the bonds half made, tried to climb from 3 of them to saddles, and drove the bonds from 26 other starts, and found 0 paths. A path, or another reaction altogether, may exist. Beside those counts, a second search from 23 new starts, with another learned potential, offered DFT no further path. Paths that begin after some other reaction were refused. Products with no other broken bond were also sought from every side of the bond. In a further try DFT led the etchant to the bond along 5 open lines, which PET-MAD had helped to choose. On a line, one of the etchant's atoms was held near points 0.2 Å apart while the rest relaxed roughly, and was then let go. Saddles were sought freely from the humps of any line that ended as asked. Of 5 starts, none gave the step's new bonds with no other change, and 5 took the etchant to another atom or bond. DFT then repeated 3 refused starts, from this try or the earlier searches, with the same step at any atom that is equivalent by symmetry now counting. That gave no whole path that could be used.", "zero_point_terms": "They are harmonic, from the vibrations of 10 atoms at and around the reacting bonds, with all the others held.", "warnings": "The optimiser's points go through the program's interface for dynamics, which can warn of a trajectory's energy whenever the search jumps to an unrelated structure. A real change of electronic state at a given structure shows against its single point, and is then listed as a doubt."}, "known_errors": ["For five abstractions of H from silanes and germane by H or Br atoms in the gas, whose measured activation energies are 0.03 to 0.22 eV, r²SCAN+rVV10 and HSE06-D3(BJ) gave no barrier, and CCSD(T) on r²SCAN+rVV10's paths was 67% too low, so all missed our mark. The highest step of one atom's removal didn't predict the measured activation energies of eight whole etches of Si and SiO₂, and missed our mark. Three of those, all by halogens or their atoms, had a stage for which no path to a stable product was found, and the other five were off by 0.8 eV on average (about 80%).", "In a random 44 steps with a whole barrier, a harder search from another seed moved that by a mean 0.04 eV (3%), and lowered no highest saddle by over 0.05 eV, but in two it found only a barrier 0.3 or 0.5 eV (5 or 48%) higher. Of eight with a partial or stray path, it lowered one by 1.05 eV (75% of those barriers' mean). Of 11 with no barrier, it gave a saddle in one. ", "Energies are electronic ones, extrapolated to no smearing, with no zero-point, thermal or entropy terms and no spin–orbit coupling. They hold for this slab and coverage, and the slab's size wasn't varied for this case.", "So the lack of a path doesn't show that this step is hard."], "doubts": ["Semilocal DFT spreads an unpaired electron too widely, which usually lowers a radical's barriers, and can remove them.", "This face is ideally flat, whereas an etched wafer is rougher.", "Some of these results are doubtful; see the notes after them."], "reacting_bonds": {"mechanism_searched": "The radical binds to the reacting Si atom, and the bond parts. An attack on the bond's other atom is another step.", "where_the_product's_search_began": "directly", "bonds_to_form": ["Si49–F81"], "bonds_to_break": ["Si49–Si52"]}, "outcome": "No path for this step was found, so the barrier is unknown. The search ended thus: “The search with the potential found no path.” The product is the lowest that a separate search with the potential found, relaxed by DFT. That was the first search's, and a lower one was then found.", "values": [{"quantity": "barrier", "definition": "No path was found.", "eV": null}, {"quantity": "reaction energy", "definition": "The energy of the surface after the step less that of the reactants apart. It's negative where the step releases energy.", "eV": {"r²SCAN+rVV10": -3.2, "HSE06-D3(BJ)": -2.91, "rev-vdW-DF2": -3.38, "RPBE": -2.72}, "agreement": "The slab's 3 methods with dispersion agree on the sign, and span 0.47 eV, or 15% of r²SCAN+rVV10's value. RPBE, without dispersion, has the same sign as r²SCAN+rVV10.", "zero_point_term_to_add_eV": {"r²SCAN+rVV10": 0.05}}, {"quantity": "reaction energy to the lowest product found", "definition": "The same equation's energy, to the lowest product found, which was built from another halogen's product of this step, and relaxed by DFT. No path to that product was calculated. This case's series take this value. Its route or site: directly. In it Si49 is bonded to F81, Si48, Si41 and I73; Si52 is bonded to Si44, Si43 and I76; F81 is bonded to Si49.", "eV": {"r²SCAN+rVV10": -3.5, "HSE06-D3(BJ)": -3.29, "rev-vdW-DF2": -3.65, "RPBE": -2.97}, "agreement": "The slab's 3 methods with dispersion agree on the sign, and span 0.36 eV, or 10% of r²SCAN+rVV10's value. RPBE, without dispersion, has the same sign as r²SCAN+rVV10."}], "notes": ["HSE06-D3(BJ)'s values are less sure, since the program warned of the surface after the step (dispersion reference change)."], "states": {"about": "All of these are r²SCAN+rVV10's, unless a key names another method. An atom's number is its place in the cell, and a bonded neighbour is any atom within about 1.3 times the sum of the covalent radii, which at a saddle can be a mere contact. Energies count from the surface before the step, with any arriving gas far away. Bader's charges are left out where their basins were doubtful, and on a slab with covalent bonds between like atoms, where their signs can mislead. Löwdin's are on another scale, and are too positive by the electrons that their orbitals miss, as their mean shows. Atoms' moments are Hirshfeld's. A slab's gap and edges are those of the whole thin slab at its k-points, surface states and underside included, so they aren't the material's own. Those points omit Γ, so they can overstate even the slab's gap, and serve only to compare states. The dipole is the whole cell's, and is positive where its positive end is on top.", "in_order": [{"state": "the surface before the step", "is": "a minimum", "lengths_Å": {"Si49–Si52": 2.41}, "bonded_neighbours_Å": {"Si49": "Si48 2.33, Si41 2.33, Si52 2.41, I73 2.45", "Si52": "Si44 2.38, Si43 2.38, Si49 2.41, I76 2.46"}, "loewdin_charges_e": {"Si49": 0.17, "Si52": 0.17, "mean of all atoms": 0.04}, "gap_eV": {"r²SCAN+rVV10": 1.4, "HSE06-D3(BJ)": 1.84}, "band_edges_from_the_vacuum_eV": {"r²SCAN+rVV10": {"highest_filled": -5.54, "lowest_empty": -4.14}, "HSE06-D3(BJ)": {"highest_filled": -5.84, "lowest_empty": -4.0}}, "dipole_e_Å": -0.29}, {"state": "the arriving gas", "is": "an atom of F", "bonded_neighbours_Å": {"F81": "none"}, "loewdin_charges_e": {"F81": 0.0, "mean of all atoms": 0.0}, "moments_muB": {"molecule": 1.0, "F81": 1.0}}, {"state": "the surface after the step", "is": "a minimum", "energy_eV": -3.2, "lengths_Å": {"Si49–F81": 1.62, "Si49–Si52": 4.12}, "bonded_neighbours_Å": {"Si49": "F81 1.62, Si41 2.32, Si48 2.32, I73 2.41", "Si52": "Si43 2.39, Si44 2.39, I76 2.51", "F81": "Si49 1.62"}, "loewdin_charges_e": {"Si49": 0.72, "Si52": 0.21, "F81": -0.48, "mean of all atoms": 0.04}, "moments_muB": {"cell": 1.0, "Si52": 0.41, "I79": 0.13}, "gap_eV": {"r²SCAN+rVV10": 0.71, "HSE06-D3(BJ)": 1.03}, "band_edges_from_the_vacuum_eV": {"r²SCAN+rVV10": {"highest_filled": -4.94, "lowest_empty": -4.23}, "HSE06-D3(BJ)": {"highest_filled": -5.14, "lowest_empty": -4.11}}, "dipole_e_Å": -0.27}]}, "structures": {"about": "Positions in Å of the reacting groups and the atoms that hold them, with the vacuum along +z. The minima and saddles are r²SCAN+rVV10's. The slab is periodic in its plane, so two bonded atoms may be printed a cell apart.", "the surface before the step": "Si41 4.17 6.75 13.72; Si43 4.03 1.45 13.72; Si44 6.70 4.12 13.72; Si48 1.40 3.98 13.72; Si49 3.17 4.99 14.86; Si52 4.86 3.29 14.99; I73 2.25 5.90 16.93; I76 5.06 3.09 17.44", "the surface after the step": "Si41 4.15 6.84 13.71; Si43 4.11 1.41 13.76; Si44 6.74 4.04 13.76; Si48 1.31 4.01 13.71; Si49 2.84 5.31 14.87; Si52 5.75 2.41 15.19; I73 2.05 6.10 17.01; I76 5.17 2.99 17.56; F81 3.96 4.19 15.18"}, "notes_on_the_results": {"doubts": ["The layer is crowded, with a I of the reacting atom 3.75 Å from another atom's, and the energies include that strain or its relief."]}, "run_times": ["r²SCAN+rVV10 relaxation, with the learned potential PET-MAD choosing the steps, 13 runs (80 to 81 atoms): 50 to 3,734 s each on 16 vCPUs (AMD EPYC, AMD EPYC 9755, Intel Xeon, Intel Xeon 6975P-C).", "r²SCAN+rVV10 single point, with a search for lower electronic states, 16 runs (80 to 81 atoms): 71 to 934 s each on 16 vCPUs (AMD EPYC, AMD EPYC 9755, Intel Xeon, Intel Xeon 6975P-C).", "search for the step's paths with the learned potential PET-MAD and D3(BJ), 2 runs (81 atoms): 1,322 to 3,373 s each on 16 vCPUs (AMD EPYC).", "starts for a second search with the learned potential PET-MAD and D3(BJ), 2 runs (81 atoms): 65 to 100 s each on 8 vCPUs (AMD EPYC, Intel Xeon).", "searches for saddles and their ends with a learned potential, and not DFT, 2 runs (81 atoms): 107 to 132 s each on one shared H100.", "search for the lowest product with the learned potential PET-MAD and D3(BJ) (81 atoms): 159 s on 16 vCPUs (AMD EPYC).", "r²SCAN+rVV10 relaxation of a molecule in the DFT code, with the learned potential PET-MAD choosing the steps (1 atoms): 19 s on 8 vCPUs (AMD EPYC).", "r²SCAN+rVV10 single point of a molecule in the DFT code, with a search for lower electronic states (1 atoms): 22 s on 8 vCPUs (AMD EPYC).", "rev-vdW-DF2 single point of a molecule in the DFT code, with a search for lower electronic states (1 atoms): 17 s on 8 vCPUs (AMD EPYC).", "RPBE single point of a molecule in the DFT code, with a search for lower electronic states (1 atoms): 8 s on 8 vCPUs (AMD EPYC).", "HSE06-D3(BJ) single point of a molecule in the DFT code, with a search for lower electronic states (1 atoms): 10 s on 8 vCPUs (AMD EPYC).", "rev-vdW-DF2 single point, with a search for lower electronic states, 4 runs (80 to 81 atoms): 104 to 378 s each on 16 vCPUs (AMD EPYC, AMD EPYC 9755, Intel Xeon).", "RPBE single point, with a search for lower electronic states, 4 runs (80 to 81 atoms): 47 to 144 s each on 16 vCPUs (AMD EPYC 9755, Intel Xeon, Intel Xeon 6975P-C).", "HSE06-D3(BJ) single point, with a search for lower electronic states, 4 runs (80 to 81 atoms): 16 to 25 s each on one H100.", "r²SCAN+rVV10 force constants by finite differences in the DFT code, 6 runs (80 to 81 atoms): 749 to 2,344 s each on 16 vCPUs (AMD EPYC 9755).", "r²SCAN+rVV10 force constants by finite differences in the DFT code (1 atoms): 24 s on 8 vCPUs (AMD EPYC).", "single points on a second search's paths with the learned potential PET-MAD and D3(BJ) (81 atoms): 54 s on 4 vCPUs (AMD EPYC).", "r²SCAN+rVV10 search for saddles and their ends in the DFT code, with the learned potential PET-MAD choosing the steps (81 atoms): 5,188 s on 16 vCPUs (Intel Xeon).", "rev-vdW-DF2 single points on 3 structures in the DFT code, with a search for lower electronic states (81 atoms): 357 s on 16 vCPUs (Intel Xeon).", "RPBE single points on 3 structures in the DFT code, with a search for lower electronic states (81 atoms): 263 s on 16 vCPUs (AMD EPYC).", "HSE06-D3(BJ) single points on 3 structures in the DFT code, with a search for lower electronic states (81 atoms): 47 s on one H100.", "search for open lines to the bond with the learned potential PET-MAD and D3(BJ) (81 atoms): 458 s on 16 vCPUs (Intel Xeon).", "r²SCAN+rVV10 search for a direct attack in the DFT code, with the learned potential PET-MAD choosing the steps, 8 runs (81 atoms): 745 to 2,114 s each on 16 vCPUs (AMD EPYC, Intel Xeon).", "search for an intact product with the learned potential PET-MAD and D3(BJ) (81 atoms): 270 s on 16 vCPUs (AMD EPYC)."]}